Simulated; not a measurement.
{"formula": "KLiYF5", "space_group": "P2_1/c", "property": "surface energy and band edges", "of": {"face": "(0 1 0)", "terminations": ["F, with Li at 0.57 Å beneath it as cut", "F, with K at 0.28 Å, F at 0.81 Å, F at 1.66 Å and F at 1.94 Å beneath it as cut"]}, "method": {"name": "r²SCAN on a slab, with HSE06 for the band edges that are marked so", "program": "dft", "known_error": "In our tests on ten faces, ionisation energies were on average 0.4 eV off in HSE06 and 0.8 in r²SCAN, and up to 1.1 and 1.7 too low (MgO), and seven faces' affinities 0.3 and 0.4 eV off on average, and up to 0.9 and 1.2; the surface energy is untested."}, "notes": ["The band edges are the crystal's own, and leave out the face's states in the gap, which either side may hold.", "The cut breaks 10.8 K–F (2.63 to 3.10 Å), 8.1 Li–F (1.84 to 2.58 Å) and 2.7 Y–F (2.31 Å) bonds per nm², for the two new faces together.", "The slab's two sides differ, so its energy and stress are their means, and any pair of numbers is in the order of the terminations.", "The slab is bare and stoichiometric. A learned potential (PET-OMat) chose its cut and starting positions, from which r²SCAN relaxed it, with its middle held. A reconstruction may have been missed.", "The remaining notes are on the crystal's structure and ground state.", "The gap of a halide in r²SCAN is typically 25 to 35% too narrow, by our tests."], "caution": "Some of these results are doubtful; see the notes after them.", "structure": {"cell": {"a": 6.447, "b": 11.697, "c": 6.269, "beta": 113.58}, "sites": [["K", "4e", 0.0551, 0.1508, 0.0408], ["Li", "4e", 0.4394, 0.745, 0.5391], ["Y", "4e", 0.3176, 0.5026, 0.18], ["F", "4e", 0.044, 0.5095, 0.8249], ["F", "4e", 0.276, 0.6966, 0.2218], ["F", "4e", 0.2908, 0.175, 0.7834], ["F", "4e", 0.3345, 0.5331, 0.549], ["F", "4e", 0.4619, 0.1058, 0.4627]], "relaxed_in": "r²SCAN", "starting_structure": "a measured one from the Crystallography Open Database", "slab": {"atoms": 64, "thickness_A": 23.4, "surface_cell": {"a": 6.27, "b": 6.45, "gamma": 66.4}}}, "values": {"mean_surface_energy_J_per_m2": 0.52, "ionisation_energy_eV": [8.78, 8.31], "electron_affinity_eV": [0.59, 0.12], "ionisation_energy_hse06_eV": [9.87, 9.41], "electron_affinity_hse06_eV": [0.31, -0.16], "filled_surface_states_above_valence_top_eV": 0.63, "mean_tensile_surface_stress_averaged_over_directions_N_per_m": 0.2, "outer_atoms_move_out_from_slab_middle_A": [{"F": -0.29}, {"F": 0.01}]}, "ground_state": {"method": "r²SCAN", "program": "dft", "energy_above_hull_meV_per_atom": 0, "magnetic_order": "none"}, "notes_on_the_results": {"notes": ["The slab's lowest empty level lies 0.5 eV below the crystal's conduction band. It isn't counted as a state of the face, since it is bound by under 0.7 eV, if at all, and so probably spreads into the vacuum.", "The gap is wider than any in our tests, so the band edges may be off by more than in those.", "Another cut of this face gives 0.57 J/m²."]}, "run_times": {"this_property": ["The learned potential PET-OMat, first guess at the structure, which DFT may not use (32 atoms): 15 s on 4 vCPUs (AMD EPYC).", "The learned potential PET-OMat, screening and relaxations of candidate slabs, 3 runs (at most 128 atoms): from 94 s (1 face) to 10 min (13 faces) on 16 vCPUs, summing to 15 min.", "r²SCAN relaxation in a fixed cell, 8 runs (cell with vacuum): from 16 s (32 atoms, 9 k-points, 6 steps) to 2.3 min (160 atoms, 6 k-points, 4 steps) on 16 vCPUs (Intel Xeon), summing to 8.2 min.", "r²SCAN single point, 13 runs: from 9 s (32 atoms, 16 k-points, cell with vacuum) to 2.4 min (160 atoms, 6 k-points, cell with vacuum) on 16 vCPUs, summing to 10 min.", "r²SCAN single point, 3 runs (32 atoms): from 40 s (30 k-points) to 94 s (4 k-points, cell with vacuum) on 4 vCPUs (Intel Xeon), summing to 3.8 min.", "r²SCAN single point with band energies, 4 runs (cell with vacuum): from 57 s (64 atoms, 16 k-points, bands at 20 k-points) to 4.4 min (160 atoms, 6 k-points, bands at 17 k-points) on 16 vCPUs (Intel Xeon), summing to 9.7 min.", "r²SCAN single point with band energies, 2 runs (32 atoms, bands at 1 k-point): 31 s (18 k-points) and 62 s (12 k-points) on 4 vCPUs (Intel Xeon).", "HSE06 single point with band energies (32 atoms, 12 k-points, bands at 3 k-points): 29 s on 16 vCPUs (Intel Xeon).", "HSE06 single point, 4 runs (cell with vacuum): from 25 s (32 atoms, 4 k-points) to 2.5 min (96 atoms, 2 k-points) on 16 vCPUs (Intel Xeon), summing to 5.2 min.", "Together these used 13 vCPU-hours.", "These runs were for 4 cuts of its faces together."]}}